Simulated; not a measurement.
{"material": "amorphous SiO₂/largely crystalline HfO₂ with an oxide layer of 50% Ca and 50% Ga", "family": "dipole layers between amorphous silica and largely crystalline hafnia", "design": {"dopant": "Ca", "codopant": "Ga", "share": 50}, "added_cations_1e14_per_cm2": {"Ca": 3.63, "Ga": 3.63}, "method": "Learned potentials made this structure. NEP89 quenched the two films, and PET-MAD relaxed them, and then, with every mass set to 25 u, melted the middle of the stack at 5000 K, held it at 3200 K for 4.5 ps, cooled it to 1400 K in 9 ps and then to 100 K, and relaxed it. r²SCAN at 500 eV (PAW, Γ point, dipole correction) then relaxed it for up to 12 steps, towards 0.12 eV/Å. Atoms tagged 0 stayed where the potentials put them, and those tagged 2 moved as one body. The undoped stacks' and crystalline oxides' values were calculated beforehand in the DFT code, with the same PAW files. A threshold shift is the vacuum step of a blank, which is the same stack with a layer of HfO₂, less this stack's.", "check_against_measurements": "This method missed its check: for six elements, differences between mean shifts were 0.32 V off, where 0.25 was allowed and predicting no change gives 0.44. That supports a large change's direction, and not its size. The other quantities are unchecked. No measured shift was compared for Ca. No measured shift was compared for Ga.", "limits": "There is no silicon channel, gate metal or fixed charge, and the layer was put at the interface by hand. The potentials have no explicit long-range electrostatics. PET-MAD's energies favour large dipoles more than r²SCAN's do, so it probably exaggerates differences between layers. The slab's free faces can set its gap. The melt's height is fixed by an assumed volume for each oxide, which the added thickness mostly repeats.", "note": "This is one small glass. Its step scatters from glass to glass by 0.6 to 1.2 V, depending on the layer, so only the mean of many is a prediction. A state's shares are as the DFT code divides it among the atoms, and another division would give other shares.", "zero_of_the_shifts": "The blank only adds HfO₂ to HfO₂, which should shift nothing, yet its vacuum step lies 0.26 ± 0.05 V from that of the stack with no layer, for an unknown cause. So the zero of these shifts is unsure by about that much, and those from the blank were mostly more negative than the measured ones.", "threshold_shift_of_all_cells_V": {"mean": -0.454, "standard_error": 0.081, "cells": 127, "mean_from_the_stack_with_no_layer": -0.193}, "r2SCAN": {"vacuum_step_hafnia_less_silica_eV": 0.087, "slab_gap_eV": 4.072, "highest_filled_state_shares": {"Si": 0.0, "O": 0.95, "Hf": 0.04, "Ga": 0.0, "Ca": 0.0}, "lowest_empty_state_shares": {"Si": 0.19, "O": 0.66, "Hf": 0.03, "Ga": 0.07, "Ca": 0.05}, "threshold_shift_V": -1.614, "largest_force_left_eV_per_angstrom": 0.327, "dopants": {"Ca": {"effective_coordination_number": 4.8, "oxygen_bond_angstrom": 2.344, "share_of_its_oxygens_on_Si": 0.72, "share_of_its_oxygens_on_Hf": 0.28}, "Ga": {"effective_coordination_number": 4.16, "oxygen_bond_angstrom": 1.86, "share_of_its_oxygens_on_Si": 0.27, "share_of_its_oxygens_on_Hf": 0.6}}, "Si_O_Si_bridges": 43, "oxygens_on_one_Si": 10, "O_O_bonds": 0}, "structure_from_the_learned_potentials": {"cell_angstrom": [10.5, 10.5, 29.0], "elements": "Si Si O O Si O Si O Si Si O O O O O O Si O O Si O O Si O O O O O Si O O O O Si O O Si Si O O Si O Si Si O O Si Si O O O O O O Si O O O O O O O Si O O Si O Si Si O O Si O O O Hf Hf O Hf Hf O Hf Hf O O O O O O Hf O O O O O O O O O Hf Hf O O O Hf Hf O O O Hf O O O O Hf O Hf O O Hf Hf O Hf Hf Hf Hf O O O O O Hf O Hf O O O O O Hf O O O Hf O O O O O Ga O O Ga Ca Ca Ca O Ga O Ga O Ca", "tags": "101011110001111000100001101100000001100111100011101010011100011000010001112212221112122122111221222121121112122221211122121121211122221121211122111111111111111111", "positions_angstrom": [[10.009, 4.304, 11.484], [3.743, 7.962, 6.375], [8.482, 7.4, 14.679], [6.683, 7.696, 8.27], [8.188, 5.843, 15.182], [1.102, 7.616, 9.758], [7.27, 8.387, 11.198], [2.748, 5.638, 9.42], [7.82, 4.75, 7.428], [2.595, 2.684, 7.704], [5.491, 1.182, 6.541], [2.448, 0.028, 11.366], [3.205, 5.494, 16.358], [4.096, 0.32, 13.487], [6.529, 9.617, 10.318], [7.615, 5.301, 8.946], [2.109, 6.927, 8.684], [10.08, 1.79, 8.541], [6.464, 7.004, 10.685], [6.416, 6.373, 9.154], [4.412, 10.348, 8.503], [3.906, 3.559, 8.024], [4.159, 0.345, 6.967], [0.006, 5.863, 11.678], [3.287, 3.422, 17.844], [9.396, 4.462, 7.265], [3.134, 2.465, 12.201], [4.843, 0.952, 10.988], [6.806, 7.455, 6.658], [1.114, 6.364, 7.552], [6.284, 1.548, 9.038], [2.072, 2.208, 9.141], [2.573, 7.153, 5.523], [4.028, 4.717, 9.145], [5.128, 5.672, 8.492], [0.242, 3.911, 10.056], [10.148, 8.396, 9.784], [6.64, 1.864, 7.472], [7.368, 5.939, 6.403], [0.355, 3.894, 12.91], [1.123, 5.43, 12.884], [6.957, 5.774, 16.239], [0.831, 0.091, 11.451], [9.496, 8.738, 6.73], [3.752, 9.564, 6.075], [1.523, 3.654, 7.031], [3.605, 0.894, 12.118], [0.548, 2.381, 9.696], [4.461, 4.073, 10.56], [0.493, 5.216, 5.335], [9.602, 5.326, 15.812], [6.892, 3.44, 7.195], [9.887, 2.073, 15.598], [9.544, 8.254, 8.291], [1.056, 6.641, 5.96], [8.839, 8.148, 10.759], [0.156, 9.867, 10.161], [0.347, 1.632, 11.118], [3.296, 7.754, 7.939], [2.926, 1.389, 6.814], [8.011, 1.134, 7.075], [8.614, 3.552, 11.534], [3.774, 3.948, 12.1], [10.473, 7.84, 5.778], [5.292, 7.533, 6.042], [9.605, 1.288, 7.047], [10.063, 10.273, 6.665], [5.49, 0.225, 9.702], [0.107, 3.94, 6.327], [7.954, 8.522, 6.188], [10.096, 2.412, 5.938], [7.706, 8.846, 14.48], [0.3, 0.809, 18.072], [8.384, 9.333, 19.616], [1.871, 4.024, 21.848], [8.591, 0.522, 23.23], [1.954, 5.898, 17.847], [4.589, 7.528, 21.654], [3.344, 0.525, 23.239], [6.005, 2.274, 22.129], [7.739, 4.839, 14.006], [1.601, 9.274, 18.122], [6.997, 2.25, 18.32], [9.842, 4.027, 21.644], [0.474, 2.375, 20.043], [9.841, 0.526, 21.648], [4.64, 2.278, 23.606], [5.664, 7.572, 18.062], [4.59, 0.528, 21.652], [0.758, 5.775, 22.13], [0.605, 3.946, 17.857], [8.438, 5.697, 19.584], [5.734, 0.581, 17.963], [9.839, 7.526, 21.644], [1.87, 7.527, 21.849], [5.736, 9.31, 19.9], [9.888, 2.277, 23.604], [7.448, 9.276, 23.653], [7.448, 5.77, 23.658], [6.941, 9.249, 18.096], [6.005, 9.275, 22.132], [3.189, 5.687, 19.423], [2.654, 5.06, 12.358], [2.198, 2.275, 23.665], [9.608, 7.469, 19.443], [9.503, 0.503, 19.571], [3.188, 2.205, 19.988], [2.199, 9.275, 23.664], [0.432, 9.278, 19.862], [3.343, 7.525, 23.241], [7.12, 0.524, 21.838], [4.59, 4.032, 21.654], [1.87, 0.525, 21.851], [3.182, 9.289, 19.818], [0.757, 2.274, 22.133], [5.747, 2.299, 19.952], [6.926, 5.953, 18.208], [5.671, 5.771, 19.991], [9.889, 9.271, 23.604], [8.594, 7.521, 23.23], [9.694, 4.063, 19.536], [7.447, 2.272, 23.653], [4.313, 0.447, 19.526], [4.264, 7.577, 19.513], [0.756, 9.274, 22.132], [1.821, 2.184, 18.496], [7.12, 4.025, 21.839], [2.92, 7.734, 17.893], [8.385, 2.201, 19.776], [6.607, 9.185, 15.627], [7.117, 7.523, 21.846], [3.343, 4.024, 23.24], [9.889, 5.772, 23.601], [8.593, 4.022, 23.229], [0.477, 7.362, 17.989], [0.596, 9.551, 16.35], [4.64, 5.776, 23.616], [5.439, 3.003, 15.606], [2.197, 5.775, 23.66], [4.379, 3.976, 19.589], [8.196, 7.595, 17.919], [0.443, 5.694, 19.966], [4.642, 9.277, 23.61], [6.003, 5.772, 22.137], [5.153, 4.057, 12.908], [0.235, 10.242, 12.866], [2.856, 0.499, 17.991], [1.158, 6.508, 14.007], [7.058, 1.984, 13.482], [9.729, 0.337, 16.296], [5.768, 4.076, 18.04], [7.222, 8.756, 12.821], [9.773, 3.662, 16.46], [9.42, 1.819, 13.323], [5.626, 0.708, 14.906], [0.296, 8.479, 14.348], [8.85, 10.008, 14.721], [4.402, 4.165, 16.507], [8.254, 0.517, 17.619], [6.445, 3.586, 14.152], [8.422, 3.69, 17.784], [6.58, 2.817, 11.342]]}, "structure_after_r2SCAN": {"cell_angstrom": [10.5, 10.5, 29.0], "elements": "Si Si O O Si O Si O Si Si O O O O O O Si O O Si O O Si O O O O O Si O O O O Si O O Si Si O O Si O Si Si O O Si Si O O O O O O Si O O O O O O O Si O O Si O Si Si O O Si O O O Hf Hf O Hf Hf O Hf Hf O O O O O O Hf O O O O O O O O O Hf Hf O O O Hf Hf O O O Hf O O O O Hf O Hf O O Hf Hf O Hf Hf Hf Hf O O O O O Hf O Hf O O O O O Hf O O O Hf O O O O O Ga O O Ga Ca Ca Ca O Ga O Ga O Ca", "tags": "101011110001111000100001101100000001100111100011101010011100011000010001112212221112122122111221222121121112122221211122121121211122221121211122111111111111111111", "positions_angstrom": [[10.097, 4.2, 11.613], [3.743, 7.962, 6.375], [8.299, 7.166, 14.249], [6.683, 7.696, 8.27], [7.975, 5.606, 14.731], [1.075, 7.537, 9.797], [7.234, 8.376, 11.063], [2.748, 5.635, 9.407], [7.82, 4.75, 7.428], [2.595, 2.684, 7.704], [5.491, 1.182, 6.541], [2.487, -0.048, 11.178], [3.34, 5.06, 15.561], [3.889, 0.328, 13.42], [6.557, 9.603, 10.172], [7.615, 5.301, 8.946], [2.109, 6.927, 8.684], [10.08, 1.79, 8.541], [6.446, 6.975, 10.66], [6.416, 6.373, 9.154], [4.412, 10.348, 8.503], [3.906, 3.559, 8.024], [4.159, 0.345, 6.967], [0.044, 5.769, 12.033], [3.227, 2.909, 17.146], [9.396, 4.462, 7.265], [3.0, 2.418, 11.985], [4.862, 0.924, 10.975], [6.806, 7.455, 6.658], [1.114, 6.364, 7.552], [6.284, 1.548, 9.038], [2.072, 2.208, 9.141], [2.573, 7.153, 5.523], [4.028, 4.717, 9.145], [5.128, 5.672, 8.492], [0.378, 3.916, 10.173], [10.155, 8.377, 9.755], [6.64, 1.864, 7.472], [7.368, 5.939, 6.403], [0.43, 3.672, 13.0], [1.174, 5.167, 13.156], [6.693, 5.464, 15.7], [0.882, -0.026, 11.264], [9.496, 8.738, 6.73], [3.752, 9.564, 6.075], [1.523, 3.654, 7.031], [3.55, 0.872, 12.005], [0.558, 2.382, 9.708], [4.464, 4.116, 10.582], [0.493, 5.216, 5.335], [9.373, 5.105, 15.357], [6.892, 3.44, 7.195], [9.753, 1.815, 15.089], [9.544, 8.254, 8.291], [1.056, 6.641, 5.96], [8.845, 8.162, 10.741], [0.213, 9.868, 9.913], [0.366, 1.529, 11.075], [3.296, 7.754, 7.939], [2.926, 1.389, 6.814], [8.011, 1.134, 7.075], [8.744, 3.39, 11.436], [3.731, 3.854, 12.094], [10.473, 7.84, 5.778], [5.292, 7.533, 6.042], [9.605, 1.288, 7.047], [10.063, 10.273, 6.665], [5.491, 0.224, 9.682], [0.107, 3.94, 6.327], [7.954, 8.522, 6.188], [10.096, 2.412, 5.938], [7.544, 8.625, 14.188], [0.04, 0.506, 17.511], [8.051, 9.097, 19.073], [1.459, 3.758, 21.232], [8.179, 0.257, 22.613], [1.837, 5.811, 16.634], [4.177, 7.263, 21.038], [2.932, 0.26, 22.623], [5.593, 2.009, 21.513], [7.612, 4.633, 13.495], [1.335, 8.998, 17.572], [6.687, 2.007, 17.703], [9.43, 3.762, 21.027], [0.112, 2.12, 19.395], [9.428, 0.26, 21.031], [4.228, 2.013, 22.989], [5.37, 7.337, 17.495], [4.178, 0.263, 21.035], [0.346, 5.51, 21.513], [0.488, 3.728, 17.2], [8.09, 5.41, 19.002], [5.446, 0.296, 17.34], [9.427, 7.261, 21.028], [1.458, 7.262, 21.233], [5.354, 9.07, 19.314], [9.476, 2.012, 22.987], [7.036, 9.01, 23.037], [7.036, 5.505, 23.042], [6.658, 8.998, 17.594], [5.593, 9.01, 21.515], [2.85, 5.397, 18.433], [2.657, 4.995, 12.465], [1.785, 2.01, 23.048], [9.356, 7.185, 18.842], [9.157, 0.267, 18.984], [2.786, 2.001, 19.403], [1.786, 9.01, 23.048], [0.088, 9.006, 19.271], [2.93, 7.26, 22.625], [6.708, 0.259, 21.222], [4.178, 3.767, 21.038], [1.458, 0.26, 21.235], [2.824, 8.963, 19.142], [0.345, 2.009, 21.517], [5.34, 2.001, 19.308], [6.608, 5.741, 17.688], [5.245, 5.556, 19.403], [9.477, 9.006, 22.988], [8.182, 7.256, 22.614], [9.413, 3.82, 18.94], [7.035, 2.007, 23.036], [3.997, 0.2, 18.899], [3.898, 7.256, 18.843], [0.344, 9.009, 21.516], [1.547, 1.943, 17.852], [6.708, 3.76, 21.223], [2.722, 7.556, 17.004], [8.004, 1.926, 19.21], [6.447, 8.889, 15.319], [6.705, 7.258, 21.229], [2.93, 3.759, 22.624], [9.477, 5.507, 22.984], [8.181, 3.757, 22.612], [0.272, 7.114, 17.408], [0.417, 9.315, 15.75], [4.228, 5.51, 22.999], [5.745, 2.556, 15.484], [1.785, 5.51, 23.044], [4.003, 3.733, 18.966], [7.928, 7.334, 17.356], [0.04, 5.45, 19.424], [4.23, 9.012, 22.994], [5.591, 5.507, 21.52], [5.04, 3.777, 12.985], [0.22, 9.914, 12.576], [2.574, 0.238, 17.399], [1.206, 6.095, 14.453], [7.012, 1.716, 13.09], [9.567, 0.117, 15.85], [5.564, 3.875, 17.585], [6.995, 8.711, 12.62], [9.614, 3.413, 15.922], [9.269, 1.394, 12.964], [5.511, 0.388, 14.756], [0.068, 8.134, 13.959], [8.68, 9.775, 14.326], [4.439, 3.761, 16.003], [7.99, 0.273, 17.042], [6.532, 3.24, 13.966], [8.246, 3.349, 17.19], [6.619, 2.904, 11.181]]}, "run_times": ["melt and quench of 2 cells with the learned potential PET-MAD, 64 runs (162 atoms): 1,924 to 5,153 s each on 4 vCPUs (AMD EPYC, Intel Xeon).", "r²SCAN relaxation, 127 runs (162 atoms): 104 to 951 s each on 16 vCPUs (AMD EPYC, Intel Xeon).", "HSE06 single point, 4 runs (162 atoms): 453 to 1,264 s each on 16 vCPUs (AMD EPYC, Intel Xeon)."]}